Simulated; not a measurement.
{"formula": "Cs3LaBi2Te6", "space_group": "C2/m", "property": "electric field gradients and quadrupole couplings", "method": {"name": "r²SCAN+rVV10", "program": "dft", "known_error": "In our tests on 74 crystals, 83 quadrupole couplings of various elements lay typically 10% from the measured ones, and within 25% four times in five, though small ones can be far off."}, "notes": ["The gradients are for atoms at rest. Vzz is the tensor's principal value of largest size. A coupling is the size of eQVzz/h, for the isotope's tabulated quadrupole moment Q (Stone, IAEA, INDC(NDS)-0833, 2021, and for Bi arXiv:2503.19488). A site's number counts its element's sites in the structure's order. The gradients are calculated with harder PAW data than usual, which can change the gradients at elements other than Bi by about a tenth.", "Spin–orbit coupling is left out, which can move the gradients at and beside Bi and Te. In our tests it moved some heavy elements' by next to nothing, and Bi's in Bi₂Se₃ by over half.", "The remaining notes are on the crystal's structure and ground state.", "Without spin–orbit coupling, the gap in r²SCAN+rVV10 of a compound of Pb, Bi or Po can be far wider than the real one, as it is in PbTe and Bi₂Te₃.", "With spin–orbit coupling a gap in r²SCAN+rVV10 is usually too narrow, so it needn't be nearer the real one than the gap without."], "structure": {"cell": {"a": 8.033, "b": 13.914, "c": 9.266, "beta": 106.81}, "sites": [["Cs", "2a", 0, 0, 0], ["Cs", "4g", 0, 0.3361, 0], ["La", "2d", 0, 0.5, 0.5], ["Bi", "4h", 0, 0.1669, 0.5], ["Te", "4i", 0.224, 0, 0.6951], ["Te", "8j", 0.2362, 0.3295, 0.6966]], "relaxed_in": "r²SCAN+rVV10", "starting_structure": "a calculated one from the Alexandria database"}, "values": {"sites": {"Cs1": {"Vzz_1e21_V_per_m2": -9.63, "asymmetry": 0.01, "isotope": "133Cs", "quadrupole_coupling_size_MHz": 0.799, "highest_NQR_line_MHz": 0.171}, "Cs2": {"Vzz_1e21_V_per_m2": -9.32, "asymmetry": 0.04, "isotope": "133Cs", "quadrupole_coupling_size_MHz": 0.773, "highest_NQR_line_MHz": 0.166}, "La": {"Vzz_1e21_V_per_m2": 3.55, "asymmetry": 0.11, "isotope": "139La", "quadrupole_coupling_size_MHz": 17.7, "highest_NQR_line_MHz": 3.79}, "Bi": {"Vzz_1e21_V_per_m2": -3.56, "asymmetry": 0.04, "Vzz_axis": "at 56° to its shortest bond (to Te)", "isotope": "209Bi", "quadrupole_coupling_size_MHz": 36.3, "highest_NQR_line_MHz": 6.05}, "Te1": {"Vzz_1e21_V_per_m2": -24.2, "asymmetry": 0.26}, "Te2": {"Vzz_1e21_V_per_m2": -24.0, "asymmetry": 0.23}}}, "ground_state": {"method": "r²SCAN+rVV10", "program": "dft", "energy_above_hull_meV_per_atom": 7, "magnetic_order": "none"}, "notes_on_the_results": {"notes": ["By Löwdin's projections, Bi's p orbital along the axis of Vzz holds 0.83 electrons, and the two across it 0.82 each on average. These counts move charge from anions to cations, so they compare only between sites with like neighbours, and to about 0.03 electron. In our tests an imbalance of under 0.2 electron followed the gradient poorly."]}, "run_times": {"this_property": ["r²SCAN+rVV10 single point with electric field gradients (12 atoms, 100 k-points, 800 eV cutoff): 63 s on 16 vCPUs (Intel Xeon).", "r²SCAN+rVV10 single point (12 atoms, 100 k-points): 33 s on 16 vCPUs (Intel Xeon).", "Together these used 26 vCPU-minutes."]}}